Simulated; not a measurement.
{"formula": "La4As3F", "space_group": "Cmmm", "property": "plasma frequency and Fermi velocity", "method": {"name": "r²SCAN+rVV10", "program": "The DFT code and BoltzTraP2 26.3.1", "known_error": "In our tests on 28 metals, its plasma frequencies missed the measured ones by 13% in the median and were mostly too high, most of all in the magnets Fe and FeSn, at 1.7 and 2.6 times the measured."}, "notes": ["BoltzTraP2 interpolated the bands from 1096 irreducible k-points. The sums over the Fermi surface are at 300 K, without spin–orbit coupling. The plasma frequency is Drude's, unscreened. All electrons are taken to have one mean free path λ, which isn't calculated. Correlations that make electrons heavier are left out."], "values": {"plasma_frequency_eV": 3.1, "rms_fermi_velocity_1e5_m_per_s": 4.83, "resistivity_times_mean_free_path_1e-16_ohm_m2": 26.4, "lowest_plasma_frequency_eV": 2.95, "highest_plasma_frequency_eV": 3.25, "resistivity_times_mean_free_path_along_best_axis_1e-16_ohm_m2": 24.7, "resistivity_times_mean_free_path_along_worst_axis_1e-16_ohm_m2": 28.0}, "structure": {"cell": {"a": 8.465, "b": 11.946, "c": 4.277}, "sites": [["La", "4g", 0.2516, 0, 0], ["La", "4j", 0, 0.2467, 0.5], ["As", "2c", 0.5, 0, 0.5], ["As", "4e", 0.25, 0.25, 0], ["F", "2d", 0, 0, 0.5]], "relaxed_in": "r²SCAN+rVV10", "starting_structure": "a calculated one from the Alexandria database"}, "ground_state": {"method": "r²SCAN+rVV10", "program": "dft", "energy_above_hull_meV_per_atom": 92, "magnetic_order": "none"}, "notes_on_the_results": {"notes": ["The plasma frequency is 3.25 eV along b, 3.08 along a and 2.95 along c, with a root mean square of 3.10. On their own k-mesh, these sums have 0.43 states per eV and atom at the Fermi level.", "The resistivity times λ is 24.7 × 10⁻¹⁶ Ω m² along b, 26.8 along a and 28.0 along c, with a harmonic mean of 26.4."]}, "run_times": {"this_property": ["r²SCAN+rVV10 single point with band energies, 7 runs (8 atoms, 224 k-points): from 6 s (bands at 64 k-points) to 41 s (bands at 1,096 k-points) on 16 vCPUs, summing to 2.1 min.", "BoltzTraP2, band interpolation and Boltzmann transport, 4 runs (8 atoms): from 3 s (3 bands, 64 irreducible k-points) to 8 s (4 bands, 1,096 irreducible k-points) on 4 vCPUs (AMD EPYC), summing to 18 s.", "Together these used 35 vCPU-minutes."]}}